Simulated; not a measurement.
{"formula": "CuCr4O12", "space_group": "C2", "property": "relaxed structure and formation energy", "method": {"name": "r²SCAN+U (U = 3 eV on Cu and 1 eV on Cr)", "program": "dft", "known_error": "On oxides, oxysalts and halides of mono- and divalent Cu in our tests, each left out of the fit of its elements' energies, it missed measured formation enthalpies by 0.02 eV per atom on average. Its competing phases and elements may have used any of our builds. Put on one zero, their energies agreed within 0.13 meV per atom in nine of ten, but about one magnetic run in fifty ended in another state."}, "notes": ["A learned potential took the relaxation's first steps, and DFT finished it. No distortion of lower symmetry was looked for, except any that an order of spins or orbitals brings, so the crystal may be unstable against one.", "The hull is built from a list of measured and predicted phases of these elements, in the same method. Most of those were relaxed by a learned potential and then loosely by DFT, which in a few left the potential's cell as it was.", "The energies of the metals with a U, and of O₂, F₂ and Cl₂, each have a shift that is fitted to measured formation enthalpies.", "A label such as Cr1 counts that element's sites, in the structure's order.", "The formation energy is relative to Cu's fitted energy, Cr's fitted energy and O₂'s fitted energy.", "Our list of phases has no other structure of this formula, so none was compared.", "r²SCAN+U can choose the wrong magnetic order, or give one to a crystal that really has none."], "caution": "Some of these results are doubtful; see the notes after them.", "values": {"formation_energy_eV_per_atom": -1.479, "energy_above_hull_meV_per_atom": 106, "band_gap_eV": 0.0, "states_at_fermi_level_per_eV_per_atom": 0.04, "unenhanced_sommerfeld_coefficient_mJ_per_K2_per_mol_of_atoms": 0.09, "density_g_per_cm3": 3.3, "volume_Å3_per_atom": 13.72, "magnetic_order": "ferrimagnetic", "kind_of_order_is_decided_in_this_method": true, "net_moment_μB_per_formula_unit": 1.0, "dimensions_of_bonding": 3, "is_polar": true, "nearest_neighbours_Å": {"Cr–O": 1.57, "Cu–O": 1.98}, "neighbours": {"Cu": "6 O (2 at 1.98, 2 at 1.99 and 2 at 2.27 Å) [CuO₆ octahedron, uneven bonds, angles 83 to 99°]", "Cr1": "4 O (1 at 1.57, 1 at 1.58 and 2 at 1.73 Å) [CrO₄ tetrahedron]", "Cr2": "4 O at 1.61 to 1.78 Å [CrO₄ tetrahedron, uneven bonds, angles 104 to 115°]", "O1 and O4": "1 Cr at 1.61 to 1.63 Å and 1 Cu at 1.98 to 1.99 Å (Cr–O–Cu 130 to 149°)", "O2": "1 Cr at 1.58 Å and 1 Cu at 2.27 Å (Cr–O–Cu 127°)", "O3 and O6": "2 Cr at 1.73 to 1.78 Å (136 to 145° apart)", "O5": "1 Cr at 1.57 Å"}, "shortest_distances_of_other_pairs_Å": {"Cr–Cr": 3.25, "Cu–Cr": 3.27}, "lowest_mixture_of_other_formulas": [{"formula": "Cr5O12", "space_group": "Pbcn", "share_of_atoms": 0.6, "formation_energy_eV_per_atom": -1.84, "structure_is_from": "the Materials Project"}, {"formula": "CuCrO4", "space_group": "C2/c", "share_of_atoms": 0.353, "formation_energy_eV_per_atom": -1.362, "structure_is_from": "our own calculations"}, {"formula": "O2", "share_of_atoms": 0.047}], "energy_above_that_mixture_meV_per_atom": 106}, "structure": {"cell": {"a": 9.843, "b": 8.762, "c": 5.66, "beta": 107.18}, "sites": [["Cu", "2a", 0, 0.0063, 0], ["Cr", "4c", 0.2023, 0.4957, 0.4851], ["Cr", "4c", 0.2066, 0.6876, 0.9796], ["O", "4c", 0.1231, 0.1769, 0.9511], ["O", "4c", 0.1298, 0.9914, 0.405], ["O", "4c", 0.1349, 0.583, 0.7008], ["O", "4c", 0.1429, 0.8601, 0.9515], ["O", "4c", 0.1462, 0.3266, 0.4507], ["O", "4c", 0.1481, 0.587, 0.2027]], "relaxed_in": "r²SCAN+U (U = 3 eV on Cu and 1 eV on Cr)", "before_relaxation": {"source": "a calculated one from the Alexandria database", "space_group": "C2", "cell": {"a": 10.05, "b": 9.124, "c": 5.79, "beta": 109.35}, "sites": [["Cu", "2a", 0, 0, 0], ["Cr", "4c", 0.205, 0.4989, 0.4962], ["Cr", "4c", 0.2073, 0.6835, 0.9865], ["O", "4c", 0.1218, 0.1695, 0.9445], ["O", "4c", 0.1246, 0.9978, 0.3722], ["O", "4c", 0.1352, 0.5833, 0.7023], ["O", "4c", 0.1435, 0.852, 0.9546], ["O", "4c", 0.1509, 0.333, 0.4591], ["O", "4c", 0.1535, 0.5867, 0.2122]]}}, "notes_on_the_results": {"notes": ["The states at the Fermi level are averaged over about 0.1 eV. Its bands overlap so little that this average may be what gives it most of them, so they and the Sommerfeld coefficient are only rough.", "Through its 6 O, Cu shares corners with 6 Cr. Through its 4 O, Cr1 shares corners with 1 Cu and 2 Cr (Cr–O–Cr 136 to 145°). Through its 4 O, Cr2 shares corners with 2 Cu and 2 Cr (Cr–O–Cr 136 to 145°).", "Occupations of the d shells' natural orbitals, out of 1 for each spin, with U = 1 eV on Cr and 3 eV on Cu: Cu, majority 0.99 × 3, 0.98, 0.97 and minority 0.99 × 3, 0.96, 0.46; Cr1, majority 0.47, 0.46, 0.45, 0.43, 0.40 and minority 0.46, 0.44 × 2, 0.40, 0.39; Cr2, majority 0.88, 0.46, 0.45, 0.41, 0.35 and minority 0.40, 0.38, 0.35, 0.32, 0.26.", "The electrons with a U may settle in several states, and this is the lowest that a search found in this cell.", "Any gap is under 0.05 eV, as the valence and conduction bands touch or nearly do.", "The crystal comes out as a metal with its U, which suits insulators: a U favours moments, and an order of charges or orbitals that would open a gap can be missed."]}, "run_times": {"relaxation_and_ground_state": ["The learned potential PET-OMat, first guess at the structure, which DFT may not use (17 atoms): 11 s on 4 vCPUs (AMD EPYC).", "r²SCAN+U single point, 5 runs (17 atoms): from 17 s (75 k-points, light settings) to 38 s (36 k-points, spin-polarised) on 4 vCPUs (AMD EPYC), summing to 2.2 min.", "r²SCAN+U single point, 25 runs (spin-polarised): from 12 s (17 atoms, 75 k-points, light settings) to 56 s (17 atoms, 384 k-points) on 16 vCPUs (AMD EPYC), summing to 10 min.", "r²SCAN+U search for the lowest filling of the orbitals, 2 runs (17 atoms, 12 k-points, spin-polarised, light settings): 17 s to 3.1 min each on 4 vCPUs (AMD EPYC).", "r²SCAN+U relaxation, 6 runs: from 18 s (17 atoms, 168 k-points, 2 steps) to 78 s (34 atoms, 40 k-points, spin-polarised, 8 steps) on 16 vCPUs (AMD EPYC), summing to 4.7 min.", "r²SCAN+U single point with band energies, 4 runs (17 atoms, 384 k-points, spin-polarised): from 51 s (bands at 25 k-points) to 94 s (bands at 287 k-points) on 16 vCPUs (AMD EPYC), summing to 4.3 min.", "Together these used 5.4 vCPU-hours."]}}